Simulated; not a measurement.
{"formula": "Lu2Ti4O11", "space_group": "C2/c", "property": "point defect", "of": {"defect": "Al on Ti's site", "site": ["Ti", "8f", 0.0319, 0.4815, 0.4031]}, "method": {"name": "r²SCAN supercell at one k-point, searched from several starting structures in PBEsol, relaxed in VASP, given its energies by single points in our DFT code, corrected for its size, and set against HSE06's band edges", "program": "VASP 6.6.1 for the supercells' structures, with our DFT code for their energies, our DFT code for the band edges and the permittivity, and pydefect 0.10.1 for the correction", "known_error": "Twenty-four acceptors' levels were 0.26 eV from measured ones on average, and mostly too deep; formation energies were 0.5 eV off for Schottky and Frenkel pairs, nearly all in halides, and a like calculation of neutral oxygen vacancies was 0.8 eV off. All those tests but the oxygen vacancies' had VASP's energies for the supercells, and not our DFT code's. The cells weren't relaxed again in our DFT code, which would usually change the energies only slightly. A capture's relaxation and emission peak are more sensitive to that."}, "notes": ["The remaining notes are on the crystal's structure and ground state.", "In a wide-gap oxide of Ti, V, Nb, Ta, Mo or W, the gap in r²SCAN is typically 0 to 15% below the measured edge of absorption, by our tests."], "caution": "Some of these results are doubtful; see the notes after them.", "values": {"host_band_gap_eV": 4.81, "stable_charges": null, "transition_levels": [{"charges": "+2/0", "above_valence_band_eV": null, "below_conduction_band_eV": null}, {"charges": "0/-1", "above_valence_band_eV": null, "below_conduction_band_eV": null}], "formation_energy_with_fermi_level_at_valence_band_top_eV": {"+3": null, "+2": null, "+1": null, "0": 2.06, "-1": 3.16}, "formation_energy_with_fermi_level_in_mid_gap_eV": 0.76, "growth_for_these_energies": {"favours_the_defect": "most", "chemical_potentials_from_elements_at_0_K_eV": {"Al": -6.63, "Ti": -7.78}, "in_equilibrium_with": ["O₂ gas at 1000 K and 1 bar", "solid TiO₂ from the Materials Project", "solid Lu₂Ti₂O₇ (structure by analogy)", "solid Lu₃Al₅O₁₂ from the Materials Project"]}, "unpaired_electrons": {"+2": null, "0": 1, "-1": 0}, "capture_of_a_carrier": {"charge_before": 0, "captures": "electron", "zero_phonon_line_eV": 3.71, "relaxation_energy_eV": 1.28, "mean_phonon_energy_meV": 61, "huang_rhys_factor": 20.8, "classical_barrier_to_nonradiative_capture_eV": 1.15, "emission_peak_if_radiative_eV": 2.43, "emission_width_at_300_K_eV": 0.72}}, "structure": {"cell": {"a": 13.235, "b": 4.991, "c": 12.79, "beta": 111.08}, "sites": [["Lu", "8f", 0.1883, -0.0021, 0.1156], ["Ti", "8f", 0.0319, 0.4815, 0.4031], ["Ti", "8f", 0.1118, 0.0161, 0.8236], ["O", "4e", 0, 0.6819, 0.25], ["O", "8f", 0.0427, 0.1607, 0.1681], ["O", "8f", 0.0763, 0.3504, 0.5551], ["O", "8f", 0.1275, 0.2024, 0.9545], ["O", "8f", 0.1641, 0.3103, 0.39], ["O", "8f", 0.2202, 0.1539, 0.7885]], "relaxed_in": "r²SCAN", "starting_structure": "a guess, made by putting other elements into another crystal's structure, and relaxing or resizing it with learned potentials"}, "ground_state": {"method": "r²SCAN", "program": "our DFT code", "energy_above_hull_meV_per_atom": 5, "magnetic_order": "none"}, "notes_on_the_results": {"notes": ["Charges from +3 to −1 were calculated, in a supercell of 102 atoms whose images lie 10.0 Å apart. There, at one mean-value k-point, away from Γ, VASP relaxed 15 defect structures with PBEsol, and then, with r²SCAN, the best at each charge that the defect held. A relaxation stops, often at its first step in the second functional, once it is predicted to gain under 4 meV more in the first or 8 meV in the second, and that gain is counted. One that runs out of steps may have up to 50 meV left. The size correction (after Kumagai and Oba) uses a static permittivity of 18 to 47 by axis. Of two sites it is on the one that is lowest at a charge of −1, by 0.11 eV in PBEsol. Its other charges were started only there, and on another site its levels may differ.", "Aligned by the mean electrostatic potential, HSE06's valence-band top lies 0.70 eV below r²SCAN's, and its conduction-band bottom 0.59 eV above r²SCAN's, whose gap is 3.51 eV with the supercell's settings. Unless it is said below, a deep level stays put while those edges move, so its depth changes by that edge's shift.", "The formation energies and levels are from single points in our DFT code with r²SCAN, at the same k-point, on the structures that VASP relaxed: the perfect cell's and the defect's at charges of +3, +2, +1, 0 and −1. The elements' energies are our DFT code's too, as the chemical potentials are. The structures, the spins, the orbitals that decide which states count and the relaxation that follows a capture are VASP's. So are r²SCAN's own gap and band edges above, and the energy by which the perfect crystal traps a carrier, which therefore compares only roughly with the energies here.", "At a charge of −1, it has 6 O at 1.90 to 2.05 Å, where Ti had 6 O at 1.89 to 2.10 Å. At a charge of 0, with one unpaired electron and 83% of the atoms' spin on two O, it has 6 O at 1.87 to 2.05 Å, where Ti had 6 O at 1.89 to 2.10 Å. At a charge of +2, with one unpaired electron and 75% of the atoms' spin on three O, it has 6 O at 1.79 to 2.10 Å, where Ti had 6 O at 1.89 to 2.10 Å, and lies 0.5 Å off the site, and two O have formed a bond of 1.45 Å.", "These energies put the crystal 5 meV per atom above its competing phases of other formulas, which is within the functional's error, so it is taken as level with them, which narrows the chemical potentials' range or fixes them.", "At a charge of 0 the defect can capture an electron from the conduction-band bottom, which frees 3.71 eV. The atoms then move, by 2.6 amu^½ Å in mass-weighted distance, and give 1.28 eV to phonons, so the emission peaks at 2.43 eV. Of that relaxation, 0.30 eV is the correction for the cell's size, mostly for the ions' polarisation beyond it. The motion and its forces are only those within the cell. By the forces that set off that motion, the phonons' mean energy is 61 meV, and so the Huang–Rhys factor is 21. That makes the band 0.66 eV wide at half its height in the cold, and 0.72 eV at 300 K. The two states' parabolas cross 1.2 eV up, which is the classical barrier to capture without light. Any error in HSE06's gap passes into these energies. Stiff modes rule the phonons' mean energy, so the Huang–Rhys factor is a lower bound. The electron is taken from its band's edge, though by this method it first traps itself in this crystal, by 0.57 eV, which would lower the zero-phonon line by as much. In our tests in GaN, this method's emission peaks were 0.15 to 0.9 eV too low.", "O₂ is taken as no richer than at 1000 K and 1 bar, and all else is at 0 K. With the Fermi level less than 1.65 eV below the conduction-band bottom its energy is below zero, so it would form until it had pushed the Fermi level back.", "At a charge of +3, where it isn't stable, the last carriers may be the band's own, which only so small a cell holds near the defect. By this method, the last hole at a charge of +2 is bound hardly more deeply, if at all, than one that traps itself in the perfect crystal, which gains 0.67 eV with its self-interaction avoided. So it may belong or pass to the host, and that charge may not be stable. Only the nearest neighbours are listed, so longer bonds may be left out. In such a compound of Ti, HSE06's gap may be too wide as well as too narrow, and the levels' depths err with it. The edges' error also passes into the formation energies of charged states, and of those with a shallow or localised carrier.", "With two or more holes, this defect may have a lower structure than the search found, since two O atoms can then bond, and not every pair was tried. So the values that this is likeliest to change aren't given, and the others are for the structures that were found."]}, "run_times": {"this_property": ["Our DFT code, r²SCAN single point (34 atoms, 30 k-points): 36 s on 4 vCPUs (Intel Xeon).", "Our DFT code, HSE06 single point with band energies (34 atoms, 25 k-points, bands at 5 k-points): 3.6 min on 16 vCPUs (AMD EPYC).", "Our DFT code, r²SCAN single point with band energies (34 atoms, 54 k-points, bands at 4 k-points): 7 s on 16 vCPUs (AMD EPYC).", "Our DFT code, r²SCAN DFPT Γ-point phonons, permittivity and Born charges with their ground state (34 atoms, 30 k-points, further k-points of its own for the field's response): 2.1 min on 16 vCPUs (AMD EPYC).", "pydefect, finite-size charge corrections, 18 runs: 2 to 3 s each on 4 vCPUs (AMD EPYC), summing to 37 s.", "Our DFT code, r²SCAN single point, 6 runs (102 atoms, 1 k-point): from 50 s to 3.1 min (spin-polarised, charged cell) on 4 vCPUs (Intel Xeon), summing to 12 min.", "Its runs, timed or not, include those on the perfect crystal, and any on an element, but not those behind its hull of competing phases."]}}